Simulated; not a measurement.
{"formula": "Zr2Fe12As7", "space_group": "Pm", "property": "Bader charges", "method": {"name": "r²SCAN, with Bader's analysis of the density", "program": "our DFT code", "known_error": "In our tests on over 100 crystals, our DFT code's and VASP's mean charges of an element differed by 0.01 e in the median, and by about 0.3 e at most, in perchlorates, where our DFT code's match a calculation with all the electrons."}, "notes": ["Sites are numbered by element in the order of the structure's list, and are given only where an element's atoms differ by 0.05 e or more.", "A Bader charge is not an oxidation state: in a salt it's usually smaller, and in an alloy it also counts how the atoms share the space.", "Our own script averages the atoms' charges, and gives any maximum of the density on a bond between two like atoms of a non-metal or metalloid to those atoms.", "Electrons between the atoms, as in an electride, count as an atom's unless the density has a maximum there.", "The remaining notes are on the crystal's structure and ground state.", "r²SCAN puts the magnetic metals Cr, Fe and Co too low in energy beside many of their compounds, so one that has been made can seem unstable, most of all where that element is among its competing phases.", "r²SCAN can give a metal moments that are too large, or that the real one lacks, and can choose the wrong order."], "caution": "The crystal's structure or ground state is in some doubt; see the notes after the results.", "structure": {"cell": {"a": 9.765, "b": 3.566, "c": 9.877, "beta": 119.58}, "sites": [["Zr", "1a", 0, 0, 0], ["Zr", "1b", 0.3351, 0.5, 0.6617], ["Fe", "1a", 0.1208, 0, 0.741], ["Fe", "1a", 0.2688, 0, 0.3719], ["Fe", "1a", 0.3927, 0, 0.1673], ["Fe", "1a", 0.6221, 0, 0.884], ["Fe", "1a", 0.7814, 0, 0.6174], ["Fe", "1a", 0.8403, 0, 0.2238], ["Fe", "1b", 0.0549, 0.5, 0.3017], ["Fe", "1b", 0.2502, 0.5, 0.948], ["Fe", "1b", 0.512, 0.5, 0.3996], ["Fe", "1b", 0.5947, 0.5, 0.135], ["Fe", "1b", 0.702, 0.5, 0.7577], ["Fe", "1b", 0.8839, 0.5, 0.4849], ["As", "1a", 0.0842, 0, 0.4851], ["As", "1a", 0.4036, 0, 0.9176], ["As", "1a", 0.5225, 0, 0.6013], ["As", "1a", 0.6772, 0, 0.3431], ["As", "1b", 0.2285, 0.5, 0.1871], ["As", "1b", 0.8007, 0.5, 0.0418], ["As", "1b", 0.9625, 0.5, 0.7667]], "relaxed_in": "r²SCAN", "starting_structure": "a guess, made by putting other elements into another crystal's structure, and relaxing or resizing it with learned potentials"}, "values": {"mean_charges_e": {"Zr": 1.59, "Fe": 0.38, "As": -1.11}, "charges_of_unlike_sites_e": {"Fe1": 0.3, "Fe2": 0.31, "Fe3": 0.35, "Fe4": 0.29, "Fe5": 0.32, "Fe6": 0.33, "Fe7": 0.29, "Fe8": 0.3, "Fe9": 0.61, "Fe10": 0.61, "Fe11": 0.28, "Fe12": 0.62, "As1": -1.13, "As2": -1.08, "As3": -1.12, "As4": -0.98, "As5": -1.19, "As6": -1.14, "As7": -1.15}, "mean_basin_volumes_Å3": {"Zr": 14.2, "Fe": 11.7, "As": 18.6}}, "ground_state": {"method": "r²SCAN", "program": "our DFT code", "energy_above_hull_meV_per_atom": 76, "magnetic_order": "ferrimagnetic"}, "notes_on_the_results": {"notes": ["The remaining notes are on the crystal's structure and ground state.", "The crystal's relaxation began in space group P-6 with 21 atoms in the primitive cell, and didn't keep that symmetry.", "Against the structure on which the magnetic orders were first compared, the lowest one's relaxation strains the crystal by up to 1.4% and shifts atoms by up to 0.14 Å."]}, "run_times": {"this_property": ["Our DFT code, r²SCAN single point with Bader charges (21 atoms, 504 k-points, spin-polarised): 10 min on 16 vCPUs (Intel Xeon)."]}}